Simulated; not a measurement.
{"property": "hyperfine couplings of a paramagnetic defect, as ESR and ENDOR would see them", "host": "wurtzite GaN", "formula": "GaN", "defect": "Li on a site of Ga next to an interstitial F", "symbol": "Li_Ga–F_i", "charge": -2, "spin_S": "1/2", "method": "Every coupling is calculated by DFT, and not measured, in the plane-wave PAW program VASP 6.6.1 (a patched build), with the tensors as in Szász, Hornos, Marsman and Gali (Phys. Rev. B 88, 075202). Each is under its method's name: the screened hybrid HSE06; DD-PBE0, an unscreened hybrid with a share of 1/ε∞ = 0.184 of exact exchange (with ε∞ from r²SCAN in our DFT code); the meta-GGA r²SCAN; or the GGA PBEsol. With less exact exchange a trapped carrier tends to spread further. The cell has 156 sites, on r²SCAN's lattice from our DFT code, with the Γ point alone, a cutoff of 435 eV and the PAW files F, Ga_d_GW, Li_sv_GW and N. The starting structure and the spin came from an earlier search over sites, shapes and spins, in r²SCAN and HSE06 in our DFT code. HSE06 relaxed it at that spin, aiming at forces under 0.05 eV/Å. Each method was then made self-consistent at that one structure and spin, from HSE06's orbitals. To show the one k-point's error, which is probably smaller in the hybrids, PBEsol was also run on a 2×2×2 Monkhorst–Pack mesh. The contact term includes VASP's perturbative term for the core's polarisation at F and N, which VASP finds with a GGA's potential in every method. It leaves out the frozen core's polarisation at Ga. The calculation is scalar-relativistic, with no spin–orbit coupling, and so has no g shift and no orbital term. It has no vibrations either. Nuclear spins, moments and abundances are from EasySpin's table, after Stone (IAEA INDC(NDS)-0658 and 0650).", "lab_check": "For nuclei other than transition-metal guests' own, the method passed its check against 73 measured couplings of 45 centres: HSE06's median error in a coupling's size was 7%, with 65 within 30%. DD-PBE0's was 7%, r²SCAN's 10% and PBEsol's 19%. HSE06's median error in 16 measured quadrupole couplings' sizes was 8%, and 58 of 71 centres had the point group of their source's model. Signs weren't checked, and many of the measured values were read from abstracts or from others' tables. Another 8 measured centres have no finished calculation.", "known_error": "In tests in HSE06 on a few centres, the largest coupling of the atom with the most spin changed by up to 7% in a cell twice as large (5 centres, in SiC, AlN, Si₃N₄ and HfO₂), by up to 3% with a higher cutoff and finer grids (9 centres), and by under 1% when relaxed further (10). In the first two of those tests, weaker couplings changed by up to 11% and 6%. All of those were at the Γ point. For five more centres in smaller cells of InGaZnO₄, In₂O₃ and ZnO, three of them at a mean-value point, the higher cutoff and finer grids changed none by over 4%. In narrower gaps the spin reaches further, and the errors are larger: for Se⁺ in Si, in PBEsol, 512 sites on a mesh changed the nearest Si's coupling by about 20%, and a weaker one by over a factor of two. Each PAW file was tested on a few small radicals or free ions, against all-electron X2C in PySCF in the same functional, with the coupling's operator by our own code. Each isotope below has VASP's error in a for the worst test with s-like spin, and for the worst with pure p or d spin, whose a comes from polarisation alone, where there was such a test. Those errors are percentages of the all-electron HSE06 value, and a positive one lies on the side away from zero. With p or d spin, much of r²SCAN's and PBEsol's difference from HSE06 in a is this error in the core's treatment, so b and the atoms' spins compare the functionals more fairly. The field gradients weren't tested in that way. Quadrupole couplings of B, Zn, Ga, Ge and In may be somewhat off. Searching 61 defects again, with three times the random moves, found a lower state at 7 of their 183 stable charges (4%).", "definitions": "Couplings are for H = S·A·I, with the state's whole spin S, and include the sign of the isotope's magnetic moment. The isotropic part a is the contact term. The axial part b is half of the dipolar principal value of largest size, so an axial tensor has a + 2b along its axis and a − b across it. At g = 2, 28.0 MHz splits a line by 1 mT. Vzz is the electric field gradient's principal value of largest size, and η is |Vxx − Vyy|/|Vzz|. In the methods other than HSE06, b and Vzz are from the principal values whose axes lie nearest to HSE06's. An atom's spin is the net spin, in electrons, of all the space that is nearer to it than to any other atom, so a vacancy's is shared among its neighbours. The parts by angular momentum are those within its PAW sphere, which misses much of a diffuse orbital and can take in some of a neighbour's. Places are in Å from the defect's middle. They and the axes are in the Cartesian frame of the primitive cell below. A small v is a vacancy.", "notes": ["The quadrupole coupling of Li may be somewhat too large. "], "structure_in_HSE06": {"in_words": "One F lies between the sites, with 1 Li at 1.76 Å, 6 N at 2.18 to 2.76 Å and 4 Ga at 2.20 to 2.43 Å. One Li lies 0.38 Å from a 4-fold site of Ga, with 1 F at 1.76 Å and 3 N at 2.01 to 2.06 Å. Those two atoms are 1.76 Å apart.", "atoms_as_element_x_y_z_spin": ["F 0.00 0.63 0.61 0.08", "Li 0.00 -0.63 -0.61 0.00", "N 0.00 -2.62 -0.90 0.00", "N 1.81 0.25 -1.03 0.00", "N -1.81 0.25 -1.04 0.00", "N 0.00 -0.81 2.25 0.80", "Ga 1.56 1.94 -0.23 0.00", "Ga -1.56 1.94 -0.23 0.00", "Ga -1.62 0.23 2.38 -0.01", "Ga 1.62 0.23 2.38 -0.01", "N -1.65 2.07 1.75 0.00", "N 1.65 2.08 1.76 0.00"]}, "spin_on_all_atoms_by_element": {"HSE06": {"F": 0.08, "Ga": -0.01, "Li": 0.0, "N": 0.93}, "DD-PBE0": {"F": 0.09, "Ga": -0.01, "Li": 0.0, "N": 0.92}, "r²SCAN": {"F": 0.09, "Ga": -0.02, "Li": 0.0, "N": 0.93}, "PBEsol": {"F": 0.11, "Ga": 0.0, "Li": 0.0, "N": 0.89}, "PBEsol on the mesh": {"F": 0.11, "Ga": 0.01, "Li": 0.0, "N": 0.89}}, "isotopes": {"¹⁹F": {"I": "1/2", "γ/2π_MHz/T": 40.078, "natural_abundance_percent": 100.0, "tests_on_radicals": {"with s-like spin": {"all_electron_a_in_HSE06_MHz": 999, "VASP's_error_percent": {"HSE06": -1, "r²SCAN": 7, "PBEsol": 0}}, "with pure p spin": {"all_electron_a_in_HSE06_MHz": 153, "VASP's_error_percent": {"HSE06": 32, "r²SCAN": 205, "PBEsol": 59}}, "VASP's_error_in_b_in_HSE06_percent": 1}}, "⁷Li": {"I": "3/2", "γ/2π_MHz/T": 16.548, "Q_barn": -0.04, "natural_abundance_percent": 92.41, "tests_on_radicals": {"with s-like spin": {"all_electron_a_in_HSE06_MHz": 385, "VASP's_error_percent": {"HSE06": -5, "r²SCAN": -7, "PBEsol": -4}}}}, "¹⁴N": {"I": "1", "γ/2π_MHz/T": 3.078, "Q_barn": 0.02044, "natural_abundance_percent": 99.632, "tests_on_radicals": {"with s-like spin": {"all_electron_a_in_HSE06_MHz": 127, "VASP's_error_percent": {"HSE06": 2, "r²SCAN": 13, "PBEsol": 5}}, "with pure p spin": {"all_electron_a_in_HSE06_MHz": 26.2, "VASP's_error_percent": {"HSE06": 6, "r²SCAN": 67, "PBEsol": 22}}, "VASP's_error_in_b_in_HSE06_percent": 3}}, "⁶⁹Ga": {"I": "3/2", "γ/2π_MHz/T": 10.248, "Q_barn": 0.171, "natural_abundance_percent": 60.108, "tests_on_radicals": {"with s-like spin": {"all_electron_a_in_HSE06_MHz": 1783, "VASP's_error_percent": {"HSE06": -1, "r²SCAN": -3, "PBEsol": 0}}, "with pure p spin": {"all_electron_a_in_HSE06_MHz": -310, "VASP's_error_percent": {"HSE06": 22, "r²SCAN": 31, "PBEsol": 5}}, "VASP's_error_in_b_in_HSE06_percent": -2}}}, "about_the_shells": "No symmetry was imposed on the runs. The approximate point group has those of the crystal's operations that keep the nearby atoms within 0.07 Å (0.2 Å in a flexible network, if its bonds match), and the main spins and their couplings within 15%, in HSE06 or on a mesh if one was run. Spins and tensors are averaged over it, since the supercell and its k-point often have less symmetry than the defect. Where they split like nuclei by more than that, the group found is too low. A shell is the nuclei of one element that lie about as far from the defect's middle and whose principal values match within about 5% of the largest, by symmetry or by chance. Its values are their mean, and its place, neighbours and axis are those of one of them. Only the defect's own atoms, those with the most spin and the most strongly coupled are given, and none that lies nearly as close to the defect's image in the next cell. The values are for one frozen structure, whose spin can be gathered on fewer atoms than ESR finds. A real centre that hops or tunnels between like distortions shows their average, and one on another of the host's sites may differ.", "approximate_point_group": "Cs", "shells": [{"nucleus": "¹⁹F", "count": 1, "role": "the defect's own", "place_Å": "0.00 0.63 0.61", "from_the_nearest_atom_with_the_most_spin_Å": 2.18, "neighbours": "1 Li at 1.76 Å", "spin_on_each_atom": {"HSE06": 0.082, "DD-PBE0": 0.087, "r²SCAN": 0.088, "PBEsol": 0.106, "PBEsol on the mesh": 0.105}, "spin_in_its_sphere_in_HSE06": {"s": 0.003, "p": 0.075}, "isotropic_a_MHz": {"HSE06": 290, "DD-PBE0": 271, "r²SCAN": 300, "PBEsol": 182, "PBEsol on the mesh": 183}, "core's_part_of_a_in_HSE06_MHz": -112, "axial_b_MHz": {"HSE06": 166, "DD-PBE0": 175, "r²SCAN": 177, "PBEsol": 203, "PBEsol on the mesh": 202}, "principal_values_in_HSE06_MHz": [622, 126, 123], "axis_of_b_in_HSE06": "0.00 0.75 -0.66"}, {"nucleus": "⁷Li", "count": 1, "role": "the defect's own", "place_Å": "0.00 -0.63 -0.61", "from_the_nearest_atom_with_the_most_spin_Å": 2.87, "neighbours": "1 F at 1.76 Å and 3 N at 2.01 to 2.06 Å", "spin_on_each_atom": {"HSE06": 0.001, "DD-PBE0": 0.001, "r²SCAN": 0.001, "PBEsol": 0.002, "PBEsol on the mesh": 0.002}, "isotropic_a_MHz": {"HSE06": -0.99, "DD-PBE0": -0.85, "PBEsol": 0.79, "PBEsol on the mesh": 0.6}, "axial_b_MHz": {"HSE06": 1.32, "DD-PBE0": 1.3, "r²SCAN": 1.28, "PBEsol": 1.15, "PBEsol on the mesh": 1.16}, "principal_values_in_HSE06_MHz": [-2.64, -1.99, 1.64], "axis_of_b_in_HSE06": "0.00 0.09 1.00", "quadrupole_coupling_eQVzz/h_MHz": {"HSE06": -0.3, "DD-PBE0": -0.29, "r²SCAN": -0.3, "PBEsol": -0.28, "PBEsol on the mesh": -0.28}, "η_in_HSE06": 0.11}, {"nucleus": "¹⁴N", "count": 1, "role": "the one with the most spin in HSE06", "place_Å": "0.00 -0.81 2.25", "neighbours": "3 Ga at 1.88 to 1.93 Å", "spin_on_each_atom": {"HSE06": 0.804, "DD-PBE0": 0.785, "r²SCAN": 0.781, "PBEsol": 0.689, "PBEsol on the mesh": 0.694}, "spin_in_its_sphere_in_HSE06": {"s": 0.023, "p": 0.547}, "isotropic_a_MHz": {"HSE06": 35.1, "DD-PBE0": 32.1, "r²SCAN": 60.6, "PBEsol": 25.7, "PBEsol on the mesh": 25.8}, "core's_part_of_a_in_HSE06_MHz": -39.7, "axial_b_MHz": {"HSE06": 39.0, "DD-PBE0": 38.4, "r²SCAN": 38.6, "PBEsol": 33.4, "PBEsol on the mesh": 33.6}, "principal_values_in_HSE06_MHz": [113, -4.05, -3.86], "axis_of_b_in_HSE06": "0.00 -0.20 0.98", "quadrupole_coupling_eQVzz/h_MHz": {"HSE06": 3.84, "DD-PBE0": 3.72, "r²SCAN": 3.6, "PBEsol": 2.91, "PBEsol on the mesh": 2.96}, "η_in_HSE06": 0.04}, {"nucleus": "⁶⁹Ga", "count": 1, "place_Å": "0.00 -2.69 2.38", "from_the_nearest_atom_with_the_most_spin_Å": 1.88, "neighbours": "4 N at 1.88 to 1.97 Å", "spin_on_each_atom": {"HSE06": -0.003, "DD-PBE0": -0.002, "r²SCAN": -0.005, "PBEsol": 0.001, "PBEsol on the mesh": 0.001}, "spin_in_its_sphere_in_HSE06": {"s": -0.006, "p": -0.01, "d": 0.011}, "isotropic_a_MHz": {"HSE06": -101, "DD-PBE0": -95.5, "r²SCAN": -102, "PBEsol": -81.8, "PBEsol on the mesh": -80.9}, "axial_b_MHz": {"HSE06": 2.38, "DD-PBE0": 2.41, "r²SCAN": 2.01, "PBEsol": 2.23, "PBEsol on the mesh": 2.33}, "principal_values_in_HSE06_MHz": [-103, -103, -96.2], "axis_of_b_in_HSE06": "0.00 0.91 0.42", "quadrupole_coupling_eQVzz/h_MHz": {"HSE06": 20.0, "DD-PBE0": 19.9, "r²SCAN": 19.6, "PBEsol": 19.5, "PBEsol on the mesh": 19.5}, "η_in_HSE06": 0.35}, {"nucleus": "⁶⁹Ga", "count": 2, "place_Å": "1.62 0.23 2.38", "from_the_nearest_atom_with_the_most_spin_Å": 1.93, "neighbours": "4 N at 1.93 to 1.98 Å", "spin_on_each_atom": {"HSE06": -0.007, "DD-PBE0": -0.006, "r²SCAN": -0.008, "PBEsol": -0.005, "PBEsol on the mesh": -0.005}, "spin_in_its_sphere_in_HSE06": {"s": -0.005, "p": -0.01, "d": 0.004}, "isotropic_a_MHz": {"HSE06": -78.9, "DD-PBE0": -74.0, "r²SCAN": -78.7, "PBEsol": -67.3, "PBEsol on the mesh": -66.6}, "axial_b_MHz": {"HSE06": -1.76, "DD-PBE0": -1.55, "r²SCAN": -2.16, "PBEsol": -1.21, "PBEsol on the mesh": -1.22}, "principal_values_in_HSE06_MHz": [-82.4, -77.8, -76.4], "axis_of_b_in_HSE06": "0.90 0.44 -0.07", "quadrupole_coupling_eQVzz/h_MHz": {"HSE06": 20.3, "DD-PBE0": 20.0, "r²SCAN": 19.8, "PBEsol": 18.5, "PBEsol on the mesh": 18.6}, "η_in_HSE06": 0.74}, {"nucleus": "⁶⁹Ga", "count": 1, "place_Å": "-0.01 -0.73 4.92", "from_the_nearest_atom_with_the_most_spin_Å": 2.66, "neighbours": "4 N at 1.95 to 1.97 Å", "spin_on_each_atom": {"HSE06": 0.0, "DD-PBE0": 0.0, "r²SCAN": -0.001, "PBEsol": 0.002, "PBEsol on the mesh": 0.002}, "spin_in_its_sphere_in_HSE06": {"s": -0.002, "p": -0.004, "d": 0.003}, "isotropic_a_MHz": {"HSE06": -31.6, "DD-PBE0": -28.8, "r²SCAN": -31.9, "PBEsol": -17.6, "PBEsol on the mesh": -18.1}, "axial_b_MHz": {"HSE06": 0.87, "DD-PBE0": 0.87, "r²SCAN": 0.74, "PBEsol": 1.08, "PBEsol on the mesh": 1.09}, "principal_values_in_HSE06_MHz": [-32.9, -32.0, -29.9], "axis_of_b_in_HSE06": "0.00 -0.32 0.95", "quadrupole_coupling_eQVzz/h_MHz": {"HSE06": 6.73, "DD-PBE0": 6.61, "r²SCAN": 6.68, "PBEsol": 6.11, "PBEsol on the mesh": 6.22}, "η_in_HSE06": 0.52}, {"nucleus": "¹⁴N", "count": 1, "place_Å": "-0.01 -2.61 4.35", "from_the_nearest_atom_with_the_most_spin_Å": 2.76, "neighbours": "4 Ga at 1.93 to 1.97 Å", "spin_on_each_atom": {"HSE06": 0.065, "DD-PBE0": 0.068, "r²SCAN": 0.071, "PBEsol": 0.08, "PBEsol on the mesh": 0.077}, "spin_in_its_sphere_in_HSE06": {"s": 0.005, "p": 0.048}, "isotropic_a_MHz": {"HSE06": 13.2, "DD-PBE0": 12.8, "r²SCAN": 14.7, "PBEsol": 11.8, "PBEsol on the mesh": 12.8}, "core's_part_of_a_in_HSE06_MHz": -3.39, "axial_b_MHz": {"HSE06": 3.61, "DD-PBE0": 3.75, "r²SCAN": 3.93, "PBEsol": 4.19, "PBEsol on the mesh": 4.0}, "principal_values_in_HSE06_MHz": [20.4, 9.65, 9.56], "axis_of_b_in_HSE06": "0.00 -0.62 0.79", "quadrupole_coupling_eQVzz/h_MHz": {"HSE06": 0.21, "DD-PBE0": 0.19, "r²SCAN": 0.19, "PBEsol": 0.12, "PBEsol on the mesh": 0.14}, "η_in_HSE06": 0.6}, {"nucleus": "¹⁴N", "count": 2, "place_Å": "1.61 0.21 4.36", "from_the_nearest_atom_with_the_most_spin_Å": 2.84, "neighbours": "4 Ga at 1.93 to 1.98 Å", "spin_on_each_atom": {"HSE06": 0.017, "DD-PBE0": 0.018, "r²SCAN": 0.018, "PBEsol": 0.02, "PBEsol on the mesh": 0.02}, "spin_in_its_sphere_in_HSE06": {"s": 0.001, "p": 0.013}, "isotropic_a_MHz": {"HSE06": 2.55, "DD-PBE0": 2.4, "r²SCAN": 2.6, "PBEsol": 1.94, "PBEsol on the mesh": 2.03}, "core's_part_of_a_in_HSE06_MHz": -0.93, "axial_b_MHz": {"HSE06": 1.18, "DD-PBE0": 1.2, "r²SCAN": 1.24, "PBEsol": 1.24, "PBEsol on the mesh": 1.23}, "principal_values_in_HSE06_MHz": [4.92, 1.4, 1.33], "axis_of_b_in_HSE06": "0.61 0.41 0.67", "quadrupole_coupling_eQVzz/h_MHz": {"HSE06": -0.44, "DD-PBE0": -0.44, "r²SCAN": -0.44, "PBEsol": -0.42, "PBEsol on the mesh": -0.43}, "η_in_HSE06": 0.24}], "agreement_between_methods": {"about": "Each is against HSE06. The overlap is 1 − Σ|s − s′|/Σ(|s| + |s′|) over all atoms, and is 1 where their spins are the same. The counts and the mean are over the shells above that have a principal value of 5 MHz or more in HSE06, and the mean is of the changes' sizes, in the principal value whose axis lies nearest to that of HSE06's largest.", "DD-PBE0": {"overlap_of_the_atoms'_spins": 0.98, "shells_with_the_same_sign_of_a": "6 of 6", "same_strongest_shell": true, "mean_change_in_the_largest_principal_value_percent": 4}, "r²SCAN": {"overlap_of_the_atoms'_spins": 0.97, "shells_with_the_same_sign_of_a": "6 of 6", "same_strongest_shell": true, "mean_change_in_the_largest_principal_value_percent": 7}, "PBEsol": {"overlap_of_the_atoms'_spins": 0.89, "shells_with_the_same_sign_of_a": "6 of 6", "same_strongest_shell": true, "mean_change_in_the_largest_principal_value_percent": 16}}, "host_crystal": {"space_group": "P6_3mc", "primitive_cell_Å": ["3.1839 0.0000 0.0000", "-1.5920 2.7574 0.0000", "0.0000 0.0000 5.1846"], "supercell_matrix": [[3, -1, 1], [-2, -3, 2], [1, -2, -2]], "nearest_image_Å": 12.6}, "run_times": ["a rough start in PBEsol or PBEsol+U, an HSE06 relaxation, and the couplings in HSE06 and then in the three other methods, and in PBEsol on a mesh, in VASP (157 atoms): 6,892 s on 32 vCPUs (Intel Xeon)."]}